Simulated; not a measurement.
{"series": "Capture at the (+1/0) level of Sn_In in crystalline InGaZnO₄, with Ga and Zn ordered in rows, alone and with a neighbouring defect", "what_changes": "the neighbour", "about": "These values are gathered from the members' own records, and the series may have further members that aren't given here. A pair of members is compared in the methods that have both. The methods disagree on it if two put it in opposite orders, each by more than any stated margin, and it's otherwise too close to tell if one is within that margin. Signs are counted likewise. A percentage is null where the mean size is within the margin. Agreement between methods doesn't show that they're right.", "quantities": [{"quantity": "the level above the valence band, in eV", "methods_and_checks": ["DFT, in supercells of 120 to 224 sites, with the screened hybrid HSE06, r²SCAN with 1/ε∞ of exact exchange (DD-r²SCAN), the middle-range hybrid HISS and plain r²SCAN. Each has its own band edges and its own curves, along the line between the two charges' minima. A small v is a vacancy. HSE06's levels passed their lab check, missing 55 measured ones, mostly in Si, Ge and GaN, by 0.13 eV on average (10% of the gap), while HISS's and r²SCAN's failed it. HSE06's differences within a host missed by 0.14 eV, nearly their own mean size, its only three in oxides were about 0.4 eV too shallow, and no gate oxide or silicon nitride was checked."], "members": [{"member": "N_O–Sn_In", "note": "It lies on site 1 of In's 2 kinds (6 O at a mean 2.19 Å in the crystal) and site 2 of O's 4 kinds (1 Ga and 3 In at a mean 2.15 Å in the crystal). Its own record has further notes.", "HSE06": 0.96, "DD-r²SCAN": 1.64, "HISS": 1.57}, {"member": "Sn_In–Zn_Ga", "note": "It lies on site 1 of In's 2 kinds (6 O at a mean 2.19 Å in the crystal). It's outside the gap in r²SCAN.", "HSE06": 0.38, "DD-r²SCAN": 1.02, "HISS": 0.89, "r²SCAN": -0.05}]}, {"quantity": "the mean of the two charges' relaxation energies, in eV", "methods_and_checks": ["DFT, in supercells of 120 to 224 sites, with the screened hybrid HSE06, r²SCAN with 1/ε∞ of exact exchange (DD-r²SCAN), the middle-range hybrid HISS and plain r²SCAN. Each has its own band edges and its own curves, along the line between the two charges' minima. A small v is a vacancy. These missed their lab check: 20 in HSE06, mostly in GaN, were too large by 0.17 eV on average (53% of their mean), as an offset and not a factor, though changes within a host were good to 28%."], "members": [{"member": "N_O–Sn_In", "note": "It lies on site 1 of In's 2 kinds (6 O at a mean 2.19 Å in the crystal) and site 2 of O's 4 kinds (1 Ga and 3 In at a mean 2.15 Å in the crystal). Its own record has further notes. r²SCAN's rests on an extended curve.", "HSE06": 1.02, "DD-r²SCAN": 1.14, "HISS": 1.24, "r²SCAN": 0.74}, {"member": "Sn_In–Zn_Ga", "note": "It lies on site 1 of In's 2 kinds (6 O at a mean 2.19 Å in the crystal). HSE06's and r²SCAN's rest on an extended curve.", "HSE06": 0.91, "DD-r²SCAN": 1.1, "HISS": 1.2, "r²SCAN": 0.36}], "agreement": {"margin": 0.03, "all methods": {"on_each_member's_sign": {"agree": 2, "disagree": 0}, "on_each_pair's_order": {"agree": 1, "disagree": 0}}, "DD-r²SCAN against HSE06": {"on_each_member's_sign": {"agree": 2, "disagree": 0}, "on_each_pair's_order": {"agree": 1, "disagree": 0}, "mean_difference": 0.155, "mean_absolute_difference_as_percent_of_the_mean_size": 16.1, "mean_absolute_difference_in_changes_between_members_as_percent_of_their_mean_size": 63.6}, "HISS against HSE06": {"on_each_member's_sign": {"agree": 2, "disagree": 0}, "on_each_pair's_order": {"agree": 1, "disagree": 0}, "mean_difference": 0.255, "mean_absolute_difference_as_percent_of_the_mean_size": 26.4, "mean_absolute_difference_in_changes_between_members_as_percent_of_their_mean_size": 63.6}, "r²SCAN against HSE06": {"on_each_member's_sign": {"agree": 2, "disagree": 0}, "on_each_pair's_order": {"agree": 1, "disagree": 0}, "mean_difference": -0.415, "mean_absolute_difference_as_percent_of_the_mean_size": 43.0, "mean_absolute_difference_in_changes_between_members_as_percent_of_their_mean_size": 245.5}}}, {"quantity": "the classical barrier to capturing an electron, in eV, where the level is in the gap and the curves give one under 2.5", "methods_and_checks": ["DFT, in supercells of 120 to 224 sites, with the screened hybrid HSE06, r²SCAN with 1/ε∞ of exact exchange (DD-r²SCAN), the middle-range hybrid HISS and plain r²SCAN. Each has its own band edges and its own curves, along the line between the two charges' minima. A small v is a vacancy. These missed their lab check: half of 16 in HSE06 were 0.12 to 2.3 eV where the measured activation energy is under 0.09, so a high one doesn't show that the real capture is slow."], "members": [{"member": "N_O–Sn_In", "note": "It lies on site 1 of In's 2 kinds (6 O at a mean 2.19 Å in the crystal) and site 2 of O's 4 kinds (1 Ga and 3 In at a mean 2.15 Å in the crystal). Its own record has further notes."}, {"member": "Sn_In–Zn_Ga", "note": "It lies on site 1 of In's 2 kinds (6 O at a mean 2.19 Å in the crystal)."}]}, {"quantity": "the classical barrier to capturing a hole, in eV, where the level is in the gap and the curves give one under 2.5", "methods_and_checks": ["DFT, in supercells of 120 to 224 sites, with the screened hybrid HSE06, r²SCAN with 1/ε∞ of exact exchange (DD-r²SCAN), the middle-range hybrid HISS and plain r²SCAN. Each has its own band edges and its own curves, along the line between the two charges' minima. A small v is a vacancy. These missed their lab check: half of 16 in HSE06 were 0.12 to 2.3 eV where the measured activation energy is under 0.09, so a high one doesn't show that the real capture is slow."], "members": [{"member": "N_O–Sn_In", "note": "It lies on site 1 of In's 2 kinds (6 O at a mean 2.19 Å in the crystal) and site 2 of O's 4 kinds (1 Ga and 3 In at a mean 2.15 Å in the crystal). Its own record has further notes.", "HSE06": 0.0, "HISS": 0.04}, {"member": "Sn_In–Zn_Ga", "note": "It lies on site 1 of In's 2 kinds (6 O at a mean 2.19 Å in the crystal). HSE06's and DD-r²SCAN's rest on an extended curve.", "HSE06": 0.06, "DD-r²SCAN": 0.0, "HISS": 0.01}]}]}